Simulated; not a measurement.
{"series": "recombinative desorption, as the reaction changes (crystal: InP; face: (110); cover of the other sites: none; site: two top atoms that face each other across a trough)", "what_changes": "the reaction", "about": "These values are gathered from the members' own records, and the series may have further members that aren't given here. A pair of members is compared in the methods that have both. The methods disagree on it if two put it in opposite orders, each by more than any stated margin, and it's otherwise too close to tell if one is within that margin. Signs are counted likewise. A percentage is null where the mean size is within the margin. Agreement between methods doesn't show that they're right.", "quantities": [{"quantity": "the barrier from the lowest earlier minimum on the surface to the saddle, in eV", "methods_and_checks": ["Plane-wave PAW DFT on slabs in the DFT code, with no zero-point terms. A learned potential proposed the structures, r²SCAN+rVV10 converged them, and any other method is a single point on those. This sort of step missed our check against measurements. Against 6 measured barriers to the desorption of H₂ from Si, Ge and diamond, and of HCl and HBr from Ge, with zero-point terms added and the lowest of our mechanisms for each, r²SCAN+rVV10 was off by 0.33 eV on average (15% of their mean size), and too high in 4. On the same structures the error was 0.34 eV (15%) in HSE06-D3(BJ), 0.43 eV (19%) in rev-vdW-DF2, 0.49 eV (21%) in RPBE. Of 8 differences over 0.3 eV between those cases, r²SCAN+rVV10 had the right sign in 8, and was off by 0.63 eV (39%) on average. Most of the references rest on desorption peaks with an assumed prefactor, and are uncertain by about 15%. The largest misses, on diamond, are each for one mechanism. RPBE has no dispersion term, so can put a state that dispersion binds, as it does a large adsorbed molecule, far too high. The methods' agreement is therefore also counted without it."], "members": [{"member": "CH₃* + H* → CH₄(g), at two top atoms that face each other across a trough (In–CH₃ and P–H)", "r²SCAN+rVV10": 1.04, "HSE06-D3(BJ)": 1.14, "rev-vdW-DF2": 1.02, "RPBE": 1.16, "ωB97M-V": 1.41}, {"member": "Cl* + H* → HCl(g), at two top atoms that face each other across a trough (In–Cl and P–H)", "note": "Its own record lists a doubt. Its saddle is very loose, or another motion's.", "r²SCAN+rVV10": 1.02, "HSE06-D3(BJ)": 1.02, "rev-vdW-DF2": 0.95, "RPBE": 0.88, "ωB97M-V": 1.02}, {"member": "C₂H₅* + H* → C₂H₆(g), at two top atoms that face each other across a trough (In–C₂H₅ and P–H)", "r²SCAN+rVV10": 0.98, "HSE06-D3(BJ)": 1.07, "rev-vdW-DF2": 0.96, "RPBE": 1.11, "ωB97M-V": 1.36}, {"member": "H* + H* → H₂(g), at two top atoms that face each other across a trough (In–H and P–H)", "r²SCAN+rVV10": 0.72, "HSE06-D3(BJ)": 0.82, "rev-vdW-DF2": 0.63, "RPBE": 0.66, "ωB97M-V": 1.11}], "agreement": {"margin": 0.03, "all methods but RPBE": {"on_each_member's_sign": {"agree": 4, "disagree": 0}, "on_each_pair's_order": {"agree": 3, "disagree": 2, "too_close_to_tell": 1}}, "all methods": {"on_each_member's_sign": {"agree": 4, "disagree": 0}, "on_each_pair's_order": {"agree": 3, "disagree": 2, "too_close_to_tell": 1}}, "HSE06-D3(BJ) against r²SCAN+rVV10": {"on_each_member's_sign": {"agree": 4, "disagree": 0}, "on_each_pair's_order": {"agree": 4, "disagree": 1, "too_close_to_tell": 1}, "mean_difference": 0.0725, "mean_absolute_difference_as_percent_of_the_mean_size": 7.7, "mean_absolute_difference_in_changes_between_members_as_percent_of_their_mean_size": 31.0}, "rev-vdW-DF2 against r²SCAN+rVV10": {"on_each_member's_sign": {"agree": 4, "disagree": 0}, "on_each_pair's_order": {"agree": 4, "disagree": 0, "too_close_to_tell": 2}, "mean_difference": -0.05, "mean_absolute_difference_as_percent_of_the_mean_size": 5.3, "mean_absolute_difference_in_changes_between_members_as_percent_of_their_mean_size": 26.0}, "ωB97M-V against r²SCAN+rVV10": {"on_each_member's_sign": {"agree": 4, "disagree": 0}, "on_each_pair's_order": {"agree": 3, "disagree": 2, "too_close_to_tell": 1}, "mean_difference": 0.285, "mean_absolute_difference_as_percent_of_the_mean_size": 30.3, "mean_absolute_difference_in_changes_between_members_as_percent_of_their_mean_size": 118.0}, "RPBE against r²SCAN+rVV10": {"on_each_member's_sign": {"agree": 4, "disagree": 0}, "on_each_pair's_order": {"agree": 4, "disagree": 1, "too_close_to_tell": 1}, "mean_difference": 0.0125, "mean_absolute_difference_as_percent_of_the_mean_size": 12.0, "mean_absolute_difference_in_changes_between_members_as_percent_of_their_mean_size": 99.0}}}, {"quantity": "the largest rise on the whole way from the reactants to the products, any desorption included, in eV", "methods_and_checks": ["Plane-wave PAW DFT on slabs in the DFT code, with no zero-point terms. A learned potential proposed the structures, r²SCAN+rVV10 converged them, and any other method is a single point on those. This sort of step missed our check against measurements. Against 6 measured barriers to the desorption of H₂ from Si, Ge and diamond, and of HCl and HBr from Ge, with zero-point terms added and the lowest of our mechanisms for each, r²SCAN+rVV10 was off by 0.33 eV on average (15% of their mean size), and too high in 4. On the same structures the error was 0.34 eV (15%) in HSE06-D3(BJ), 0.43 eV (19%) in rev-vdW-DF2, 0.49 eV (21%) in RPBE. Of 8 differences over 0.3 eV between those cases, r²SCAN+rVV10 had the right sign in 8, and was off by 0.63 eV (39%) on average. Most of the references rest on desorption peaks with an assumed prefactor, and are uncertain by about 15%. The largest misses, on diamond, are each for one mechanism. RPBE has no dispersion term, so can put a state that dispersion binds, as it does a large adsorbed molecule, far too high. The methods' agreement is therefore also counted without it."], "members": [{"member": "CH₃* + H* → CH₄(g), at two top atoms that face each other across a trough (In–CH₃ and P–H)", "r²SCAN+rVV10": 1.04, "HSE06-D3(BJ)": 1.14, "rev-vdW-DF2": 1.02, "RPBE": 1.16, "ωB97M-V": 1.41}, {"member": "Cl* + H* → HCl(g), at two top atoms that face each other across a trough (In–Cl and P–H)", "note": "Its own record lists a doubt.", "r²SCAN+rVV10": 1.38, "HSE06-D3(BJ)": 1.4, "rev-vdW-DF2": 1.23, "RPBE": 0.88, "ωB97M-V": 1.39}, {"member": "C₂H₅* + H* → C₂H₆(g), at two top atoms that face each other across a trough (In–C₂H₅ and P–H)", "r²SCAN+rVV10": 0.98, "HSE06-D3(BJ)": 1.07, "rev-vdW-DF2": 0.96, "RPBE": 1.11, "ωB97M-V": 1.36}, {"member": "H* + H* → H₂(g), at two top atoms that face each other across a trough (In–H and P–H)", "r²SCAN+rVV10": 0.72, "HSE06-D3(BJ)": 0.82, "rev-vdW-DF2": 0.63, "RPBE": 0.66, "ωB97M-V": 1.11}], "agreement": {"margin": 0.03, "all methods but RPBE": {"on_each_member's_sign": {"agree": 4, "disagree": 0}, "on_each_pair's_order": {"agree": 4, "disagree": 0, "too_close_to_tell": 2}}, "all methods": {"on_each_member's_sign": {"agree": 4, "disagree": 0}, "on_each_pair's_order": {"agree": 4, "disagree": 2}}, "HSE06-D3(BJ) against r²SCAN+rVV10": {"on_each_member's_sign": {"agree": 4, "disagree": 0}, "on_each_pair's_order": {"agree": 6, "disagree": 0}, "mean_difference": 0.0775, "mean_absolute_difference_as_percent_of_the_mean_size": 7.5, "mean_absolute_difference_in_changes_between_members_as_percent_of_their_mean_size": 12.3}, "rev-vdW-DF2 against r²SCAN+rVV10": {"on_each_member's_sign": {"agree": 4, "disagree": 0}, "on_each_pair's_order": {"agree": 6, "disagree": 0}, "mean_difference": -0.07, "mean_absolute_difference_as_percent_of_the_mean_size": 6.8, "mean_absolute_difference_in_changes_between_members_as_percent_of_their_mean_size": 22.5}, "ωB97M-V against r²SCAN+rVV10": {"on_each_member's_sign": {"agree": 4, "disagree": 0}, "on_each_pair's_order": {"agree": 4, "disagree": 0, "too_close_to_tell": 2}, "mean_difference": 0.288, "mean_absolute_difference_as_percent_of_the_mean_size": 27.9, "mean_absolute_difference_in_changes_between_members_as_percent_of_their_mean_size": 56.4}, "RPBE against r²SCAN+rVV10": {"on_each_member's_sign": {"agree": 4, "disagree": 0}, "on_each_pair's_order": {"agree": 4, "disagree": 2}, "mean_difference": -0.0775, "mean_absolute_difference_as_percent_of_the_mean_size": 19.7, "mean_absolute_difference_in_changes_between_members_as_percent_of_their_mean_size": 101.5}}}, {"quantity": "the reaction energy, in eV", "methods_and_checks": ["Plane-wave PAW DFT on slabs in the DFT code, with no zero-point terms. A learned potential proposed the structures, r²SCAN+rVV10 converged them, and any other method is a single point on those. This sort of step missed our check against measurements. Against 6 measured barriers to the desorption of H₂ from Si, Ge and diamond, and of HCl and HBr from Ge, with zero-point terms added and the lowest of our mechanisms for each, r²SCAN+rVV10 was off by 0.33 eV on average (15% of their mean size), and too high in 4. On the same structures the error was 0.34 eV (15%) in HSE06-D3(BJ), 0.43 eV (19%) in rev-vdW-DF2, 0.49 eV (21%) in RPBE. Of 8 differences over 0.3 eV between those cases, r²SCAN+rVV10 had the right sign in 8, and was off by 0.63 eV (39%) on average. Most of the references rest on desorption peaks with an assumed prefactor, and are uncertain by about 15%. The largest misses, on diamond, are each for one mechanism. RPBE has no dispersion term, so can put a state that dispersion binds, as it does a large adsorbed molecule, far too high. The methods' agreement is therefore also counted without it."], "members": [{"member": "CH₃* + H* → CH₄(g), at two top atoms that face each other across a trough (In–CH₃ and P–H)", "r²SCAN+rVV10": -0.47, "HSE06-D3(BJ)": -0.43, "rev-vdW-DF2": -0.51, "RPBE": -0.88, "ωB97M-V": -0.44}, {"member": "Cl* + H* → HCl(g), at two top atoms that face each other across a trough (In–Cl and P–H)", "note": "Its own record lists a doubt.", "r²SCAN+rVV10": 1.38, "HSE06-D3(BJ)": 1.4, "rev-vdW-DF2": 1.23, "RPBE": 0.84, "ωB97M-V": 1.39}, {"member": "C₂H₅* + H* → C₂H₆(g), at two top atoms that face each other across a trough (In–C₂H₅ and P–H)", "r²SCAN+rVV10": -0.48, "HSE06-D3(BJ)": -0.43, "rev-vdW-DF2": -0.51, "RPBE": -0.96, "ωB97M-V": -0.46}, {"member": "H* + H* → H₂(g), at two top atoms that face each other across a trough (In–H and P–H)", "r²SCAN+rVV10": -0.06, "HSE06-D3(BJ)": -0.02, "rev-vdW-DF2": -0.14, "RPBE": -0.31, "ωB97M-V": -0.01}], "agreement": {"margin": 0.03, "all methods but RPBE": {"on_each_member's_sign": {"agree": 3, "disagree": 0, "too_close_to_tell": 1}, "on_each_pair's_order": {"agree": 5, "disagree": 0, "too_close_to_tell": 1}}, "all methods": {"on_each_member's_sign": {"agree": 3, "disagree": 0, "too_close_to_tell": 1}, "on_each_pair's_order": {"agree": 5, "disagree": 0, "too_close_to_tell": 1}}, "HSE06-D3(BJ) against r²SCAN+rVV10": {"on_each_member's_sign": {"agree": 3, "disagree": 0, "too_close_to_tell": 1}, "on_each_pair's_order": {"agree": 5, "disagree": 0, "too_close_to_tell": 1}, "mean_difference": 0.0375, "mean_absolute_difference_as_percent_of_the_mean_size": 6.3, "mean_absolute_difference_in_changes_between_members_as_percent_of_their_mean_size": 1.5}, "rev-vdW-DF2 against r²SCAN+rVV10": {"on_each_member's_sign": {"agree": 4, "disagree": 0}, "on_each_pair's_order": {"agree": 5, "disagree": 0, "too_close_to_tell": 1}, "mean_difference": -0.075, "mean_absolute_difference_as_percent_of_the_mean_size": 12.6, "mean_absolute_difference_in_changes_between_members_as_percent_of_their_mean_size": 6.7}, "ωB97M-V against r²SCAN+rVV10": {"on_each_member's_sign": {"agree": 3, "disagree": 0, "too_close_to_tell": 1}, "on_each_pair's_order": {"agree": 5, "disagree": 0, "too_close_to_tell": 1}, "mean_difference": 0.0275, "mean_absolute_difference_as_percent_of_the_mean_size": 4.6, "mean_absolute_difference_in_changes_between_members_as_percent_of_their_mean_size": 2.2}, "RPBE against r²SCAN+rVV10": {"on_each_member's_sign": {"agree": 4, "disagree": 0}, "on_each_pair's_order": {"agree": 5, "disagree": 0, "too_close_to_tell": 1}, "mean_difference": -0.42, "mean_absolute_difference_as_percent_of_the_mean_size": 70.3, "mean_absolute_difference_in_changes_between_members_as_percent_of_their_mean_size": 15.7}}}]}